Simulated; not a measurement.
{"material": "amorphous Al₇₇P₁₅La₈ oxide", "family": "silicate glasses and oxynitrides", "design": {"base": "Al", "second": "P", "second_percent": 15, "third": "La", "third_percent": 8, "fourth": null, "fourth_percent": 0, "nitrogen": 0}, "nominal_atomic_percent": {"Al": 29.06, "La": 3.02, "O": 62.26, "P": 5.66}, "method": "One cell of this glass, which learned potentials quenched from the melt and DFT then relaxed. One cell's values scatter about the glass's. Springs kept the hot anions from pairing. So fast a quench leaves more disorder than a real glass has, and the composition may really crystallise or unmix. VASP then calculated the cells in r²SCAN+rVV10 at one k-point, without spin. A cell counts as relaxed if no force is over 0.15 eV/Å. A learned potential proposes how the ions follow a strain or a field, and directions in which it slides are pinned. That can leave one cell's modulus a fifth too high. The moduli are Voigt's averages, an upper bound. Neighbours are counted within 1.32 times the cation's usual distance to its three nearest anions, and their means are over the cations. The mean bond length averages each kind of bond's median. The formation energy is from the elements' crystals and molecules, whose runs had their own cutoff and k-meshes, with no correction. The electrons' responses are plain r²SCAN's. The spectrum is of independent electrons on a finer mesh, with the empty bands raised by HSE06's shift. Tauc's line is fitted where α is 30,000 to 200,000 per cm, and no gap is given where it ends well below the cells' lowest transitions. The index is at 633 nm, from ε∞ in a finite field, with that spectrum's dispersion.", "check_against_measurements": {"summary": "Against measurements on dense films and bulk glasses of oxides and oxynitrides, this method's mean error, and its root-mean-square error in a change, were: density 1% low and 5% (45 cases); Young's modulus 18% low and 21% (29 cases); index 1% high and 3% (34 cases); dielectric constant κ 3% low and 37% (76 cases); Tauc gap 13% low and 23% (31 cases, and 1 with no value). Over amorphous materials of all sorts, they were 1% high and 2% for 50 bond lengths, and 1% high and 13% for 53 coordination numbers. No formation energy or thermal conductivity was compared.", "properties": {"density": {"bar": "met", "least_change_taken_as_resolved": "12%"}, "Young's modulus": {"bar": "missed, with an error in a change of 21% (23% among films), against a bar of 11% and 64% for predicting no change", "least_change_taken_as_resolved": "26%"}, "refractive index": {"bar": "missed, with an error in a change of 4.1% among films, against a bar of 3.5% and 19% for predicting no change", "least_change_taken_as_resolved": "7%"}, "dielectric constant κ": {"bar": "missed, with an error in a change of 37% (45% among films), against a bar of 15% and 90% for predicting no change", "least_change_taken_as_resolved": "57%"}, "Tauc gap": {"bar": "missed, with an error in a change of 23%, against a bar of 9% and 39% for predicting no change", "least_change_taken_as_resolved": "26%"}, "mean bond length": {"bar": "missed, with an error in a change of 2.7% among films, against a bar of 2% and 22% for predicting no change", "least_change_taken_as_resolved": "4%"}, "mean coordination number": {"bar": "missed, with an error in a change of 13% (15% among films), against a bar of 10% and 69% for predicting no change", "least_change_taken_as_resolved": "17%"}}}, "atoms_in_the_cell": {"Al": 29, "La": 3, "O": 63, "P": 6}, "density_g_per_cm3": 3.369, "youngs_modulus_gpa": 124.49, "mean_coordination": 4.632, "mean_bond_length_angstrom": 1.848, "formation_energy_ev_per_atom": -3.133, "bulk_modulus_gpa": 98.373, "shear_modulus_gpa": 48.286, "failures": [], "structure_from_the_learned_potential": {"cubic_cell_side_angstrom": 10.559, "positions_angstrom": {"Al": [[9.211, 5.217, 6.055], [9.018, 2.406, 1.023], [6.628, 9.287, 8.738], [5.899, 9.781, 6.179], [9.672, 4.65, 3.347], [5.132, 4.573, 3.044], [1.024, 6.676, 4.759], [10.314, 10.5, 2.368], [2.675, 0.398, 3.329], [9.214, 7.726, 3.126], [3.396, 8.254, 4.62], [2.822, 4.027, 0.841], [2.972, 10.317, 6.509], [8.217, 0.412, 4.521], [0.338, 9.746, 5.116], [9.613, 10.105, 9.616], [0.665, 0.953, 8.07], [7.867, 10.286, 1.132], [0.735, 3.992, 7.06], [4.082, 5.71, 5.81], [7.179, 3.251, 4.685], [9.886, 7.704, 0.377], [8.673, 8.261, 5.941], [9.265, 2.676, 8.351], [5.608, 9.763, 3.208], [6.839, 6.745, 7.419], [4.831, 1.483, 7.882], [6.269, 6.994, 4.248], [1.588, 0.852, 0.592]], "La": [[5.949, 7.158, 0.687], [1.305, 7.912, 8.047], [5.175, 1.928, 1.246]], "O": [[6.204, 5.97, 2.862], [4.447, 4.11, 1.498], [1.435, 5.338, 8.098], [4.349, 0.353, 2.904], [8.253, 2.008, 5.027], [6.152, 3.147, 3.279], [10.437, 1.506, 1.249], [4.032, 4.969, 4.296], [6.411, 9.476, 1.712], [4.315, 0.996, 9.5], [7.9, 7.751, 4.35], [2.322, 9.759, 4.664], [7.8, 9.912, 9.869], [6.76, 5.068, 8.013], [9.746, 5.884, 10.41], [1.526, 10.513, 2.142], [7.545, 2.642, 8.009], [3.707, 4.875, 7.298], [3.005, 10.076, 0.313], [8.555, 7.482, 1.544], [0.663, 2.67, 8.303], [1.158, 10.338, 6.794], [4.97, 8.189, 3.748], [2.592, 2.296, 0.828], [3.12, 4.427, 9.709], [10.355, 9.031, 3.469], [8.554, 0.185, 2.812], [1.066, 2.708, 5.839], [9.053, 4.161, 1.712], [9.14, 9.932, 5.631], [4.267, 9.171, 5.997], [8.386, 4.64, 4.582], [6.187, 3.598, 6.107], [1.032, 7.554, 1.004], [3.254, 6.81, 8.856], [5.983, 0.135, 7.665], [2.146, 7.266, 3.31], [0.173, 7.984, 5.781], [7.29, 5.132, 0.194], [5.708, 6.541, 5.909], [9.661, 9.662, 0.844], [0.228, 0.923, 4.269], [8.528, 6.659, 6.724], [5.244, 3.097, 8.366], [7.094, 8.643, 6.866], [0.415, 5.279, 5.694], [9.45, 0.864, 8.357], [0.869, 0.165, 9.634], [5.095, 9.213, 9.788], [6.663, 7.496, 8.998], [9.106, 3.456, 10.065], [3.664, 1.297, 6.655], [10.238, 6.299, 3.491], [2.712, 6.967, 5.676], [10.012, 8.366, 9.246], [3.552, 7.155, 1.254], [6.515, 10.328, 4.633], [9.51, 4.072, 7.289], [1.882, 5.305, 1.661], [3.102, 9.672, 8.335], [7.536, 1.529, 0.87], [0.237, 3.339, 3.542], [2.368, 2.054, 3.833]], "P": [[3.843, 10.073, 9.64], [6.469, 3.638, 7.627], [2.942, 5.358, 8.541], [2.17, 6.836, 1.758], [8.742, 4.837, 0.232], [0.967, 2.303, 4.39]]}}, "structure_relaxed_by_dft": {"cubic_cell_side_angstrom": 10.566, "positions_angstrom": {"Al": [[9.217, 5.222, 6.061], [9.033, 2.412, 1.032], [6.629, 9.297, 8.741], [5.898, 9.788, 6.182], [9.682, 4.655, 3.348], [5.135, 4.582, 3.047], [1.026, 6.676, 4.762], [10.325, 10.508, 2.372], [2.68, 0.395, 3.323], [9.223, 7.731, 3.126], [3.392, 8.255, 4.614], [2.819, 4.023, 0.844], [2.968, 10.333, 6.505], [8.222, 0.409, 4.521], [0.333, 9.752, 5.111], [9.621, 10.114, 9.625], [0.671, 0.949, 8.074], [7.877, 10.291, 1.136], [0.732, 3.983, 7.05], [4.082, 5.717, 5.825], [7.189, 3.254, 4.685], [9.905, 7.711, 0.381], [8.674, 8.266, 5.946], [9.28, 2.684, 8.367], [5.609, 9.766, 3.208], [6.844, 6.751, 7.428], [4.819, 1.493, 7.889], [6.274, 6.999, 4.255], [1.598, 0.843, 0.588]], "La": [[5.963, 7.17, 0.689], [1.302, 7.918, 8.04], [5.193, 1.941, 1.239]], "O": [[6.209, 5.975, 2.868], [4.445, 4.119, 1.503], [1.435, 5.323, 8.085], [4.355, 0.357, 2.897], [8.267, 2.009, 5.016], [6.156, 3.155, 3.282], [10.449, 1.499, 1.24], [4.047, 4.982, 4.306], [6.421, 9.479, 1.716], [4.308, 0.993, 9.504], [7.907, 7.752, 4.351], [2.314, 9.763, 4.659], [7.805, 9.927, 9.872], [6.758, 5.072, 8.009], [9.768, 5.888, 10.424], [1.53, 10.517, 2.138], [7.554, 2.657, 8.05], [3.721, 4.89, 7.317], [3.005, 10.069, 0.307], [8.567, 7.485, 1.542], [0.666, 2.669, 8.299], [1.153, 10.34, 6.789], [4.974, 8.194, 3.755], [2.6, 2.291, 0.83], [3.11, 4.435, 9.72], [10.362, 9.038, 3.465], [8.562, 0.185, 2.813], [1.049, 2.705, 5.827], [9.063, 4.17, 1.714], [9.141, 9.936, 5.632], [4.262, 9.19, 5.993], [8.394, 4.643, 4.586], [6.21, 3.579, 6.12], [1.03, 7.552, 1.031], [3.224, 6.81, 8.868], [5.973, 0.144, 7.665], [2.155, 7.262, 3.322], [0.167, 7.988, 5.77], [7.314, 5.146, 0.183], [5.714, 6.548, 5.918], [9.667, 9.666, 0.845], [0.219, 0.913, 4.262], [8.532, 6.665, 6.731], [5.25, 3.102, 8.372], [7.095, 8.656, 6.878], [0.415, 5.277, 5.694], [9.46, 0.867, 8.365], [0.87, 0.165, 9.639], [5.096, 9.225, 9.787], [6.661, 7.504, 9.005], [9.125, 3.463, 10.08], [3.639, 1.316, 6.672], [10.246, 6.306, 3.496], [2.713, 6.975, 5.689], [10.024, 8.371, 9.255], [3.553, 7.156, 1.256], [6.519, 10.33, 4.634], [9.514, 4.073, 7.292], [1.889, 5.304, 1.674], [3.099, 9.68, 8.337], [7.545, 1.533, 0.881], [0.219, 3.326, 3.535], [2.356, 2.047, 3.835]], "P": [[3.842, 10.077, 9.642], [6.48, 3.638, 7.638], [2.93, 5.356, 8.547], [2.176, 6.836, 1.768], [8.762, 4.844, 0.235], [0.953, 2.296, 4.382]]}}, "run_times": ["melt and quench on the learned potential PET-MAD-S 1.6 (with VASP's single points, to correct its pressure), 6 runs (100 to 101 atoms): 6,275 to 7,086 s each on 4 vCPUs (AMD EPYC).", "r²SCAN+rVV10 relaxation in VASP, 6 runs (100 to 101 atoms): 210 to 401 s each on 16 vCPUs (AMD EPYC, Intel Xeon).", "r²SCAN response to a field in VASP, 4 runs (100 to 101 atoms): 543 to 1,427 s each on 16 vCPUs (AMD EPYC, Intel Xeon).", "r²SCAN+rVV10 force constants in VASP, 4 runs (100 to 101 atoms): 455 to 815 s each on 16 vCPUs (AMD EPYC).", "r²SCAN+rVV10 elastic constants in VASP, 6 runs (100 to 101 atoms): 555 to 1,708 s each on 16 vCPUs (AMD EPYC).", "HSE06 levels in VASP, 4 runs (100 to 101 atoms): 138 to 221 s each on 16 vCPUs (AMD EPYC, Intel Xeon).", "r²SCAN optical spectrum in VASP, 4 runs (100 to 101 atoms): 437 to 660 s each on 16 vCPUs (AMD EPYC, Intel Xeon)."]}